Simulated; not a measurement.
{"formula": "Fr2RbF3", "space_group": "Immm", "property": "band gap", "method": {"name": "HSE06, without phonons or spin–orbit coupling, but for the values that name the coupling", "program": "dft"}, "notes": ["The change that spin–orbit coupling makes to the gap is from HSE06 made self-consistent with it.", "Coordinates of k are in the reciprocal axes of the conventional cell.", "The remaining notes are on the crystal's structure and ground state.", "Nearly all the compounds of Fr from which the hull is built are copies of like elements' compounds, so a missing competing phase is likelier than usual."], "structure": {"cell": {"a": 4.221, "b": 6.008, "c": 12.767}, "sites": [["Fr", "4i", 0, 0, 0.3324], ["Rb", "2a", 0, 0, 0], ["F", "2d", 0.5, 0, 0.5], ["F", "4j", 0.5, 0, 0.1497]], "relaxed_in": "r²SCAN", "starting_structure": "a guess, made by putting other elements into another crystal's structure, with its cell estimated from like compounds, by learned potentials and a fit to DFT's volumes"}, "values": {"band_gap_eV": 6.47, "gap_type": "indirect, but nearly direct", "valence_top_at": "zone-boundary point k = (0, 0, 1)", "conduction_bottom_at": "Γ", "least_direct_gap_eV": 6.49, "least_direct_gap_at": "Γ", "band_gap_with_spin_orbit_eV": 6.27, "gap_type_with_spin_orbit": "indirect", "least_direct_gap_with_spin_orbit_eV": 6.36}, "ground_state": {"method": "r²SCAN", "program": "dft", "energy_above_hull_meV_per_atom": 12, "band_gap_eV": 5.38, "band_gap_with_spin_orbit_eV": 5.25, "magnetic_order": "none"}, "notes_on_the_results": {"on_the_method": {"known_error": "In our tests on 19 halides to which it gave over 6 eV, HSE06 was 2 eV narrower than the measured gap on average."}}, "run_times": {"this_property": ["HSE06 single point with band energies (6 atoms, 45 k-points, bands at 6 k-points): 6 s on 16 vCPUs (AMD EPYC).", "HSE06 single point (6 atoms, 32 k-points): 10 s on 16 vCPUs (Intel Xeon).", "HSE06+SOC single point (6 atoms, 32 k-points): 3.0 min on 16 vCPUs (Intel Xeon).", "Together these used 52 vCPU-minutes."]}}